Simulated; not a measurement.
{"formula": "Ag9Al2Sn", "space_group": "P4/mmm", "property": "Bader charges", "method": {"name": "r²SCAN, with Bader's analysis of the density", "program": "our DFT code", "known_error": "In our tests on over 100 crystals, our DFT code's and VASP's mean charges of an element differed by 0.01 e in the median, and by about 0.3 e at most, in perchlorates, where our DFT code's match a calculation with all the electrons."}, "notes": ["Sites are numbered by element in the order of the structure's list, and are given only where an element's atoms differ by 0.05 e or more.", "A Bader charge is not an oxidation state: in a salt it's usually smaller, and in an alloy it also counts how the atoms share the space.", "Our own script averages the atoms' charges, and gives any maximum of the density on a bond between two like atoms of a non-metal or metalloid to those atoms.", "Electrons between the atoms, as in an electride, count as an atom's unless the density has a maximum there.", "The values leave out spin–orbit coupling.", "The remaining notes are on the crystal's structure and ground state.", "r²SCAN puts grey tin, the reference for Sn, about 0.1 eV per atom too far below white tin, the metal (against the real difference in Mehl et al., arXiv:2010.07168). So a metal's formation energy can be about 0.1 eV too high for each Sn atom, as our fit to measured intermetallics also finds, with a wide scatter. That changes its energy above the hull only where elemental Sn is a competing phase."], "values": {"mean_charges_e": {"Ag": -0.25, "Al": 1.0, "Sn": 0.25}, "charges_of_unlike_sites_e": {"Ag1": -0.13, "Ag2": -0.33, "Ag3": -0.28, "Ag4": -0.22}, "mean_basin_volumes_Å3": {"Ag": 18.2, "Al": 12.2, "Sn": 20.4}}, "structure": {"cell": {"a": 4.1, "c": 12.417}, "sites": [["Ag", "1a", 0, 0, 0], ["Ag", "2e", 0, 0.5, 0.5], ["Ag", "2g", 0, 0, 0.3387], ["Ag", "4i", 0, 0.5, 0.1782], ["Al", "2h", 0.5, 0.5, 0.3379], ["Sn", "1c", 0.5, 0.5, 0]], "relaxed_in": "r²SCAN", "starting_structure": "a calculated one from the Alexandria database"}, "ground_state": {"method": "r²SCAN", "program": "our DFT code", "energy_above_hull_meV_per_atom": 58, "magnetic_order": "none"}, "run_times": {"this_property": ["Our DFT code, r²SCAN single point with Bader charges (12 atoms, 432 k-points): 56 s on 4 vCPUs (Intel Xeon)."]}}